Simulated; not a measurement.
{"material": "amorphous Ta₇₇Ti₁₆Nb₇ oxide", "nominal_atomic_percent": {"Nb": 2.05, "O": 70.76, "Ta": 22.51, "Ti": 4.68}, "how_its_cells_were_made": "The learned potential PET-MAD-S 1.6 cooled 6 melts of about 98 atoms (starting temperature 3700 to 4400 K) at 80 to 97 K/ps, with its pressure corrected to DFT's, to 45% of their starting temperature, and then to 300 K in a few ps. VASP, in r²SCAN+rVV10 without spin, then relaxed each glass's atoms and volume at 0 K. Springs kept the hot anions from pairing. So fast a quench leaves more disorder than a real glass has, and the composition may really crystallise or unmix.", "cell": "Number 6 of 6. One cell's values scatter about the glass's.", "atoms_in_the_cell": {"Nb": 2, "O": 70, "Ta": 22, "Ti": 5}, "structure": {"method": "A learned potential's quench, last relaxed in r²SCAN+rVV10 by our DFT code.", "cubic_cell_side_angstrom": 11.386, "positions_angstrom": {"Nb": [[4.76, 5.47, 4.95], [1.88, 8.03, 4.98]], "O": [[9.97, 1.85, 3.77], [0.61, 1.87, 6.92], [7.39, 2.36, 3.51], [8.67, 0.4, 2.08], [6.1, 7.82, 3.09], [5.79, 0.75, 1.99], [4.08, 4.64, 0.92], [0.26, 0.69, 1.86], [0.15, 8.63, 5.32], [3.16, 7.52, 9.99], [8.0, 9.69, 6.45], [6.08, 2.87, 7.03], [0.62, 10.59, 7.42], [1.26, 2.78, 3.73], [8.33, 5.38, 3.31], [10.05, 8.68, 7.49], [8.15, 1.08, 6.14], [0.87, 3.0, 0.89], [5.65, 5.22, 3.15], [4.88, 9.81, 4.23], [2.95, 1.42, 5.72], [3.57, 2.29, 2.02], [8.4, 5.13, 7.65], [5.08, 3.27, 4.7], [1.55, 5.63, 0.28], [4.62, 0.15, 10.84], [3.92, 7.13, 4.49], [1.41, 4.26, 6.18], [6.1, 3.27, 1.24], [2.99, 3.03, 8.04], [10.73, 4.1, 8.14], [8.16, 3.7, 5.3], [7.2, 1.28, 11.09], [10.92, 4.52, 2.56], [2.4, 8.79, 3.38], [8.82, 3.17, 1.64], [10.55, 6.75, 0.87], [5.46, 0.83, 5.35], [8.98, 7.09, 5.31], [2.62, 10.27, 5.65], [3.84, 7.28, 1.45], [10.15, 4.4, 10.71], [9.52, 10.96, 8.64], [7.02, 0.03, 8.87], [10.08, 1.23, 11.13], [2.71, 7.5, 6.69], [0.27, 0.07, 4.56], [4.27, 9.84, 1.56], [0.51, 10.87, 10.12], [6.6, 5.9, 0.7], [3.09, 0.23, 3.14], [7.47, 4.44, 10.09], [8.25, 7.85, 1.61], [10.57, 9.7, 1.86], [3.14, 4.62, 3.66], [10.35, 8.6, 10.29], [4.52, 1.03, 7.98], [4.03, 4.66, 6.45], [9.47, 10.08, 4.27], [5.24, 2.85, 10.0], [1.22, 6.41, 4.3], [0.93, 2.3, 9.63], [8.74, 2.19, 9.0], [10.44, 4.46, 4.93], [4.65, 5.55, 10.13], [2.33, 0.77, 0.5], [6.45, 5.91, 5.69], [8.64, 10.14, 11.24], [0.9, 8.07, 8.67], [1.7, 5.25, 8.7]], "Ta": [[6.78, 2.18, 5.37], [4.09, 0.3, 1.37], [0.88, 4.52, 4.46], [7.13, 6.45, 2.35], [4.33, 8.52, 2.96], [8.69, 0.34, 10.3], [7.41, 1.83, 1.63], [11.1, 9.55, 8.83], [4.17, 2.64, 6.68], [11.2, 4.98, 0.74], [9.07, 3.97, 9.11], [3.34, 6.21, 0.07], [10.25, 0.0, 3.07], [1.07, 3.38, 7.98], [9.6, 8.77, 5.66], [9.72, 8.59, 0.71], [2.3, 6.94, 8.43], [0.63, 1.12, 11.03], [5.85, 4.39, 11.03], [1.27, 0.3, 6.06], [9.26, 3.57, 3.52], [5.49, 1.09, 9.53]], "Ti": [[3.92, 11.25, 4.71], [8.11, 11.17, 7.37], [8.21, 5.45, 5.91], [4.39, 3.84, 2.62], [1.65, 1.97, 2.18]]}}, "density": {"method": "The volume that VASP's r²SCAN+rVV10 gave after the learned potential's quench.", "known_error": "It was 4% from the measured density (root mean square) in 45 oxide glasses and dense films.", "g_per_cm3": 6.22}, "thermal_conductivity": {"method": "Calculated by the harmonic theory of Allen and Feldman, in r²SCAN+rVV10 without spin, by our plane-wave PAW DFT code. That relaxed the cell's atoms again at its volume, to 0.003 eV/Å, and found its force constants by perturbation theory, at 500 eV and Γ. They were interpolated to 4×4×4 wavevectors, with the long-ranged forces of the Born charges. A mode's diffusivity sums its couplings to the others by the heat flux, and we gave that sum's delta function a Gaussian's standard deviation of 1.1 meV, which is four spacings of the lower half of the modes. The modes have Bose–Einstein statistics, and the structure is frozen at every temperature. Anharmonicity, the long free paths of sound waves, any electrons' heat and a film's interfaces are left out.", "known_error": "It usually reads low, and it failed its check on films. For about 55 bulk oxide glasses at room temperature, it gave a median 0.8 of the measured value, and 0.65 to 1.1 for eight in ten. About a quarter of those were measured as diffusivities, which we multiplied by our own heat capacities. For 19 oxide and nitride films the median was 0.8 too, but that range was 0.5 to 1.6, and it predicted the changes between one laboratory's films no better than assuming none. In–Zn and In–Ga–Zn oxides read 0.45 to 0.75, and no oxide of Hf or Zr could be checked. Other temperatures are nearly unchecked, and the cold values can be much lower still, as Si₃N₄'s was at 100 K.", "at_300_k_w_per_m_k": 0.689, "along_x_y_and_z_at_300_k_w_per_m_k": [0.697, 0.679, 0.691], "by_temperature_w_per_m_k": {"100 K": 0.377, "150 K": 0.502, "200 K": 0.586, "250 K": 0.646, "300 K": 0.689, "400 K": 0.746, "500 K": 0.78, "600 K": 0.801}}, "dielectric_response": {"method": "Perturbation theory in r²SCAN+rVV10 by our DFT code, on a shifted 2×2×2 mesh, with the ions' part from the harmonic modes at Γ. One soft mode can dominate that part in a cell.", "known_error": "These weren't themselves checked against measurements. In 356 oxide cells both constants were a median 2% above those of a method in VASP, whose static constant erred by about 25% against measured oxides. That one was 1.6 to 1.8 times too high for five of nine films with much La or Zr, and only 0.4 to 0.6 of the four highest measured constants, those of Nb₂O₅, SrTa₂O₆, LaLuO₃ and a bismuth borate.", "electronic_dielectric_constant": 4.19, "static_dielectric_constant": 24.7, "mean_born_charges_e": {"Nb": 6.04, "O": -2.57, "Ta": 6.52, "Ti": 4.84}}, "run_times": ["r²SCAN+rVV10 relaxation, perturbation theory with a field and Allen–Feldman sums in our DFT code (99 atoms): 659 s on 16 vCPUs (AMD EPYC)."]}